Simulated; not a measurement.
{"formula": "Np(SO4)2", "space_group": "C2/m", "property": "electric field gradients and quadrupole couplings", "method": {"name": "r²SCAN+U (U = 1 eV on Np)", "program": "dft", "known_error": "In our tests on 74 crystals, none a known magnet or with a U, 83 quadrupole couplings lay typically 10% from the measured ones, but small ones can be far off, and in four salts with nearly degenerate d orbitals Fe's Mössbauer splittings were mostly 1.6 to 3 times too large."}, "notes": ["The gradients are for atoms at rest. Vzz is the tensor's principal value of largest size. A coupling is the size of eQVzz/h, for the isotope's tabulated quadrupole moment Q (Stone, IAEA, INDC(NDS)-0833, 2021). A site's number counts its element's sites in the structure's order.", "Spin–orbit coupling is left out, which can move the gradients at and beside Np. In our tests it moved some heavy elements' by next to nothing, and Bi's in Bi₂Se₃ by over half.", "The gradients are those of the magnetic state, whose order, uneven filling of the orbitals or slight distortion can give a site a gradient or an asymmetry that the structure's symmetry forbids. Where it makes a site's atoms differ, the largest is given. An NQR line leaves out the hyperfine field of that order, which would split it.", "The remaining notes are on the crystal's structure and ground state.", "The ground state's moments on neptunium are the spins alone, without the orbital moments that spin–orbit coupling brings. The real moments on neptunium, and their order, may be quite different, or they may vanish.", "r²SCAN+U can choose the wrong magnetic order, or give one to a crystal that really has none."], "caution": "The crystal's structure or ground state is in some doubt; see the notes after the results.", "structure": {"cell": {"a": 9.559, "b": 5.155, "c": 5.611, "beta": 110.03}, "sites": [["Np", "2a", 0, 0, 0], ["S", "4i", 0.2023, 0, 0.6919], ["O", "4i", 0.1612, 0, 0.4124], ["O", "4i", 0.3646, 0, 0.8072], ["O", "8j", 0.1327, 0.2249, 0.7755]], "relaxed_in": "r²SCAN+U (U = 1 eV on Np)", "starting_structure": "a calculated one from the Open Quantum Materials Database"}, "values": {"sites": {"Np": {"Vzz_1e21_V_per_m2": null}, "S": {"Vzz_1e21_V_per_m2": -2.18, "asymmetry": 0.1, "isotope": "33S", "quadrupole_coupling_size_MHz": 3.66, "highest_NQR_line_MHz": 1.83}, "O1": {"Vzz_1e21_V_per_m2": 14.0, "asymmetry": 0.08, "Vzz_axis": "towards a neighbouring S", "isotope": "17O", "quadrupole_coupling_size_MHz": 8.69, "highest_NQR_line_MHz": 2.61}, "O2": {"Vzz_1e21_V_per_m2": 13.1, "asymmetry": 0.49, "Vzz_axis": "towards a neighbouring S", "isotope": "17O", "quadrupole_coupling_size_MHz": 8.1, "highest_NQR_line_MHz": 2.33}, "O3": {"Vzz_1e21_V_per_m2": 12.0, "asymmetry": 0.32, "Vzz_axis": "towards a neighbouring S", "isotope": "17O", "quadrupole_coupling_size_MHz": 7.46, "highest_NQR_line_MHz": 2.19}}}, "ground_state": {"method": "r²SCAN+U", "program": "dft", "energy_above_hull_meV_per_atom": 0, "magnetic_order": "ferromagnetic", "kind_of_order_is_decided_in_this_method": false}, "notes_on_the_results": {"notes": ["In 10²¹ V/m², Vzz comes out as −78.3 (asymmetry 0.27) at Np. That isn't given as a value, since the f shell may be partly filled, and this calculation can't be relied on for which of its orbitals are filled.", "By Löwdin's projections, O1's p orbital along the axis of Vzz holds 1.43 electrons, and the two across it 1.77 each on average; O2's p orbital along the axis of Vzz holds 1.43 electrons, and the two across it 1.75 each on average; O3's p orbital along the axis of Vzz holds 1.43 electrons, and the two across it 1.73 each on average. These counts move charge from anions to cations, so they compare only between sites with like neighbours, and to about 0.03 electron. In our tests such counts followed large changes of a gradient, but not always those of about 10%.", "The remaining notes are on the crystal's structure and ground state.", "The magnetic order is undecided, since the lowest states are too close to rank with confidence.", "The gap depends on the order: in r²SCAN+U and on the same k-points, another state, with opposed spins and no net moment, has a gap that is 0.22 eV wider.", "The electrons with a U may settle in several states, and this is the lowest that a search found in this cell."]}, "run_times": {"this_property": ["r²SCAN+U single point with electric field gradients (11 atoms, 384 k-points, spin-polarised): 31 s on 16 vCPUs (Intel Xeon).", "r²SCAN+U single point (11 atoms, 384 k-points, spin-polarised): 37 s on 16 vCPUs (Intel Xeon).", "Together these used 18 vCPU-minutes."]}}